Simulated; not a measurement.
{"formula": "ThFe2SiC", "space_group": "Cmcm", "property": "phonon-limited electrical resistivity", "method": {"name": "An attempt at harmonic phonons and their coupling to the electrons by linear response in r²SCAN, without spin–orbit coupling, and then at the Boltzmann equation, whose result our own script scales to the converged plasma energy", "program": "dft", "known_error": "In our tests it gave 0.35 to 1.6 times the measured resistivities of 37 compounds, and typically 0.85 times."}, "notes": ["The DFT code relaxed the crystal again in r²SCAN, where its volume is 6.2% smaller, its cell's proportions change by 11% and its atoms move by up to 0.16 Å. Linear response gave its harmonic phonons and their coupling to the electrons, on a mesh that stands for a supercell 13 Å wide. The electrons' smearing of 0.4 eV, with which the phonons were calculated, can hide a weak charge-density wave. For the sums over the Fermi surface, the phonons and their coupling were interpolated onto a much denser mesh.", "Spin fluctuations are left out, and if they are strong here they would add to the resistivity. Spin–orbit coupling is left out, which may matter with Th.", "The remaining notes are on the crystal's structure and ground state.", "r²SCAN can give a metal moments that are too large, or that the real one lacks, and can choose the wrong order."], "values": {"resistivity_300K_microohm_cm": null}, "structure": {"cell": {"a": 3.766, "b": 10.986, "c": 7.194}, "sites": [["Th", "4c", 0, 0.4533, 0.25], ["Fe", "8f", 0, 0.1679, 0.0557], ["Si", "4c", 0, 0.7306, 0.25], ["C", "4a", 0, 0, 0]], "relaxed_in": "r²SCAN", "starting_structure": "a calculated one from the Materials Project"}, "ground_state": {"method": "r²SCAN", "program": "dft", "energy_above_hull_meV_per_atom": 0, "magnetic_order": "antiferromagnetic"}, "notes_on_the_results": {"notes": ["No value is given. The ground state has moments, which a run in PBEsol didn't keep, and this calculation is of the crystal without them.", "The run for the linear response has 3.9 times as many states at the Fermi level as the ground state's, so its coupling could be that of another state. Relaxed again, its volume is 6.2% smaller, its cell's proportions change by 11% and its atoms move by up to 0.16 Å. The run's numbers follow all the same. They may be far off.", "By the Boltzmann equation, phonons give a perfect crystal 46.6 μΩ cm at 300 K, as the inverse of its mean conductivity. It is 64.3 along a, 75.4 along b and 28.1 along c.", "Carriers, in r²SCAN: a plasma energy of 2.32 eV, 0.54 states per eV per atom at the Fermi level, and a root mean square speed of 0.23 × 10⁶ m/s. The plasma energy is a root mean square over directions. It is 1.96 along a, 1.70 along b and 3.07 along c.", "Scattering: λ = 0.22, and λ_tr = 0.24 with each collision counted by how much it turns the current. Half of λ_tr comes from phonons under 25.3 meV. The lifetime, by Drude's formula, is 19.5 fs.", "In μΩ cm, the resistivity is 1207 λ_tr over the square of the plasma energy in eV, times 0.88 for how fully 300 K excites the phonons, and times 1.00 for the rest: the current favours the states that scatter least, and the bands change within kT of the Fermi level. With only the temperature and the phonons' excitation changed, as in Ziman's formula, it rises by 0.409% per K at 300 K, and falls to 4.93 μΩ cm at 77 K, where that formula errs high. Half of the resistivity at 77 K comes from phonons under 19.9 meV.", "The mean free path, weighted by the current, is 5.04 nm. A square wire 8 nm wide along c, the best of three directions at right angles, would have 40.4 μΩ cm, if its walls scatter every electron diffusely. Wires in other directions may differ: in our two tests on cubic metals, they gave up to 7% more in NiAl, and about twice as much in ReO₃.", "By Drude's formula, the resistivity is scaled from the plasma energy on the Fermi surface's mesh to the converged one. The mean free path isn't scaled, and its change with the mesh isn't given. With an eighth of the points on the mesh for the Fermi surface, the resistivity comes out within 1%, and the wire's differs by 6%. The full mesh's density of states is within 3% of the converged one. The phonons' own mesh wasn't refined. At q = (0, 0, 0.5), q = (0, 1, 0.5) and q = (0.5, 0.5, 0) in the reciprocal axes of the cell that is given, where a distortion would double the primitive cell, the phonons are merely interpolated, so an instability there could be missed."]}, "run_times": {"this_property": ["r²SCAN single point, 2 runs (10 atoms): 7 s (72 k-points) and 16 s (750 k-points) on 4 vCPUs (Intel Xeon 6975P-C).", "r²SCAN relaxation, 2 runs (10 atoms): 18 s (300 k-points, 2 steps) and 22 s (240 k-points, 8 steps) on 4 vCPUs (Intel Xeon).", "r²SCAN DFPT electron–phonon coupling with its ground state, Boltzmann resistivity and Eliashberg equations (10 atoms, 324 k-points, 12-point q-mesh, 6,144-point fine k- and q-mesh): 72 min on 60 vCPUs (AMD EPYC).", "Together these used 72 vCPU-hours."]}}